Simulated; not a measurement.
{"formula": "Sr2NI", "space_group": "P6_3/mmc", "property": "spin–orbit splittings at the band edges", "method": {"name": "r²SCAN with spin–orbit coupling", "program": "dft", "known_error": "In our tests on 11 semiconductors with no atom heavier than tellurium, r²SCAN's split-off energies were typically 5% under the measured ones (in Carrier and Wei, arXiv:cond-mat/0403409), while its gaps are usually too narrow, and its spin splittings have had only one test against measurement (Sakano et al., arXiv:1205.3005)."}, "notes": ["The bands, and so the gap, were made self-consistent with spin–orbit coupling, with no atom moved.", "The crystal has an inversion, which with time reversal keeps every level twofold, so no band's spins are split.", "Coordinates of k are in the reciprocal axes of the conventional cell.", "The remaining notes are on the crystal's structure and ground state.", "The gap in r²SCAN+rVV10 is typically 20 to 30% too narrow, by our tests."], "structure": {"cell": {"a": 3.994, "c": 15.401}, "sites": [["Sr", "4f", "1/3", "2/3", 0.5851], ["N", "2a", 0, 0, 0], ["I", "2c", "1/3", "2/3", 0.25]], "relaxed_in": "r²SCAN+rVV10", "starting_structure": "a calculated one from the Open Quantum Materials Database"}, "values": {"r²SCAN_gap_without_the_coupling_eV": 2.33, "r²SCAN_gap_with_the_coupling_eV": 2.33, "valence_top_at": "near k = (0.47, 0.06, 0.5)", "conduction_bottom_at": "M", "valence_spin_splitting_meV": 0, "valence_spin_splitting_coefficient_α_eV_Å": 0, "conduction_spin_splitting_meV": 0, "conduction_spin_splitting_coefficient_α_eV_Å": 0}, "ground_state": {"method": "r²SCAN+rVV10", "program": "dft", "energy_above_hull_meV_per_atom": 0, "magnetic_order": "none"}, "notes_on_the_results": {"notes": ["Without the coupling, neither edge is a threefold level that lies clear of the other bands, so no split-off energy is given."]}, "run_times": {"this_property": ["r²SCAN single point, 2 runs (8 atoms): 9 s (72 k-points) and 13 s (300 k-points) on 4 vCPUs (Intel Xeon).", "r²SCAN single point with band energies, 2 runs (8 atoms, 72 k-points): 12 s (bands at 26 k-points) and 14 s (bands at 57 k-points) on 4 vCPUs (Intel Xeon).", "r²SCAN+SOC single point with band energies (8 atoms, 72 k-points, with a search for the band edges over many further k-points): 12 s on 16 vCPUs (Intel Xeon).", "Together these used 6.4 vCPU-minutes."]}}